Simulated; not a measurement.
{"formula": "Co3ZnN", "space_group": "Pm-3m", "property": "magnetic ground state among collinear orders", "method": {"name": "r²SCAN", "program": "dft", "known_error": "On metals of V to Ni other than oxides and halides in our tests, it told rightly whether a magnet has a net moment or is an antiferromagnet in 82 of 96, made strong magnets' net moments 14% too large on average, and gave moments to 13 of 22 that have no magnetic order. Its competing phases and elements may have used any of our builds. Put on one zero, their energies agreed within 0.13 meV per atom in nine of ten, but about one magnetic run in fifty ended in another state."}, "notes": ["The moments are spins alone, and a site's is that within a sphere whose radius is about 0.4 of its atom's shortest bond.", "Moments that are too large can reverse the polarisation's sign, as they do in iron.", "In our tests r²SCAN made most magnetic metals' net moments too large, a few by over half. A weak moment can be several times too large, and even a large one may not be real."], "caution": "Some of these results are doubtful; see the notes after them.", "structure": {"cell": {"a": 3.72}, "sites": [["Co", "3c", 0, 0.5, 0.5], ["Zn", "1a", 0, 0, 0], ["N", "1b", 0.5, 0.5, 0.5]], "relaxed_in": "r²SCAN", "starting_structure": "a calculated one, made by putting other elements into a structure from the Materials Project or the Crystallography Open Database and relaxing it with the learned potential PET-OMat"}, "values": {"magnetic_order": "ferromagnetic", "kind_of_order_is_decided_in_this_method": true, "net_moment_μB_per_formula_unit": 3.56, "magnetisation_T": 0.81, "site_moments_μB": {"Co": 1.18, "Zn": -0.07, "N": 0.12}, "spin_polarisation_at_fermi_level_percent": -35, "list_of_orders": [{"order": "parallel spins", "energy_meV_per_magnetic_atom": 0}, {"order": "spins opposed in 1/3 of the Co–Co pairs at 2.63 Å and 1/3 of the bridged Co–Co pairs at 3.72 Å", "energy_meV_per_magnetic_atom": 49}, {"order": "spins opposed in 1/4 of the Co–Co pairs at 2.63 Å and half of the bridged Co–Co pairs at 3.72 Å", "energy_meV_per_magnetic_atom": 66}, {"order": "spins opposed in half of the Co–Co pairs at 2.63 Å and all of the bridged Co–Co pairs at 3.72 Å", "energy_meV_per_magnetic_atom": 101}]}, "ground_state": {"method": "r²SCAN", "program": "dft", "energy_above_hull_meV_per_atom": 0}, "notes_on_the_results": {"notes": ["By their coarse meshes of k-points, the list's energies can be several meV off.", "The polarisation is averaged over about 0.1 eV, and is negative since it favours the minority spin.", "The pairs that N bridges at over 140° are Co–N–Co at 3.72 Å (180°).", "This is the lowest state found from eight collinear starts. The list's distances and energies, per Co, are from rougher runs with fewer k-points, on the structure relaxed from parallel spins. With the two compared states relaxed and with the full k-points, the best other state lies 42 meV per Co higher. The list leaves out further states, from +85 up."]}}